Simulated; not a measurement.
{"formula": "VFeRuZn", "space_group": "F-43m", "property": "orbital make-up of the electronic states", "method": {"name": "r²SCAN, with Löwdin's projections of the states", "program": "our DFT code", "known_error": "In our tests on 61 crystals, our DFT code and VASP agreed within 0.05 eV on a centre and 1 point on a share nine times in ten, but another choice of orbitals often changes a share by 10 to 60% of itself, and typically moves a centre by 0.1 eV, or by 0.3 for an early metal's d and 0.7 for a metal's p."}, "notes": ["Our DFT code projects the states on free atoms' orbitals, made orthogonal by Löwdin's method, and our own script averages over energy, so counts and shares are approximate.", "A shell's centre is the mean energy of the middle 80% of its filled states, over all its element's atoms, and its marks are the means around their 10% and 90% points. Its count includes its share of the bonds, so a formally empty shell has one too.", "In our tests against measurement (in arXiv:1505.05245 and arXiv:2007.11150), r²SCAN put the d states of Zn and Cd 1.6 to 3.2 eV too high.", "Energies are from the Fermi level, and states are counted down to −12 eV, or −17 for V 3d and Zn 3d. A shell may have gaps between its marks, so its centre is a mean and needn't be a level. Weight in a distant band can pull a mark far out, and the centre too.", "Densities of states are of both spins, and are converged to about 5%, except beside narrow peaks and in dips. Those at the Fermi level are averaged over about 0.1 eV, so beside a steep edge they take in its tail.", "The rest of the states lies in shells that aren't named, such as most elements' outer s, or in no orbital, as between the atoms. Most metals' empty p shells aren't projected on, so their neighbours' counts and shares take in part of that weight.", "The remaining notes are on the crystal's structure and ground state.", "r²SCAN puts the magnetic metals Cr, Fe and Co too low in energy beside many of their compounds, so one that has been made can seem unstable, most of all where that element is among its competing phases.", "r²SCAN can give a metal moments that are too large, or that the real one lacks, and can choose the wrong order."], "caution": "The crystal's structure or ground state is in some doubt; see the notes after the results.", "values": {"filled_shells": {"V 3d": {"electrons_per_atom": 3.9, "centre_eV": -2.19, "lower_mark_eV": -4.6, "upper_mark_eV": -0.6}, "Fe 3d": {"electrons_per_atom": 6.8, "centre_eV": -2.69, "lower_mark_eV": -4.4, "upper_mark_eV": -0.6}, "Ru 4d": {"electrons_per_atom": 7.6, "centre_eV": -2.78, "lower_mark_eV": -5.2, "upper_mark_eV": -1.2}, "Zn 3d": {"electrons_per_atom": 9.9, "centre_eV": -7.32, "lower_mark_eV": -7.5, "upper_mark_eV": -6.6}}, "states_at_the_fermi_level_per_eV_per_atom": 0.8, "mean_states_per_eV_per_atom_in_ranges_from_the_fermi_level": {"−1.5 to 0 eV": 0.76, "−0.3 to 0 eV": 0.43, "0 to 0.3 eV": 0.76, "0 to 1.5 eV": 0.83}, "shares_at_the_fermi_level_percent": {"Fe 3d": 55, "Ru 4d": 21, "V 3d": 14, "Zn 3d": 1, "the rest": 8}, "states_at_the_fermi_level_per_eV_per_atom_of_its_element": {"V 3d": 0.46, "Fe 3d": 1.76, "Ru 4d": 0.68, "Zn 3d": 0.031}}, "structure": {"cell": {"a": 5.895}, "sites": [["V", "4a", 0, 0, 0], ["Fe", "4c", 0.25, 0.25, 0.25], ["Ru", "4d", 0.75, 0.75, 0.75], ["Zn", "4b", 0.5, 0.5, 0.5]], "relaxed_in": "r²SCAN", "starting_structure": "a calculated one from the Open Quantum Materials Database"}, "ground_state": {"method": "r²SCAN", "program": "our DFT code", "energy_above_hull_meV_per_atom": 138, "magnetic_order": "antiferromagnetic"}, "notes_on_the_results": {"notes": ["Within 1.5 eV of the Fermi level the density of states, per eV and atom and averaged over about 0.1 eV, is highest (1.50) at the upper end of that range. Within 1.5 eV of the Fermi level it is lowest (0.22) at +0.30 eV.", "The remaining notes are on the crystal's structure and ground state.", "In its magnetic order, a distortion strains the crystal by up to 0.3% and shifts atoms by up to 0.03 Å, which is averaged out in the structure that is given."]}, "run_times": {"this_property": ["Our DFT code, r²SCAN single point with density of states (8 atoms, 10×10×10 k-mesh, 19×19×19 k-mesh for the density of states, spin-polarised): 83 s on 16 vCPUs (Intel Xeon)."]}}